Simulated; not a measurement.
{"formula": "K3V2Cl7", "space_group": "I4/mmm", "property": "refractive index and optical absorption", "method": {"name": "r²SCAN+U+rVV10 by independent particles, moved to HSE06's gap, without excitons, local fields, phonons or spin–orbit coupling", "program": "dft", "known_error": "We have no test on magnets, and in our tests on 54 other crystals with direct gaps over 1.2 eV, it missed the refractive index measured below the gap by 3% on average."}, "notes": ["In a magnet one shift for all transitions is crude, and those within an ion's own shell, which colour many such crystals, are missing.", "The onsets share the error of HSE06's gap. In our tests on 44 magnetic insulators of 3d metals, HSE06 missed the measured gap, mostly an edge of absorption, by 0.7 eV on average, and was usually too wide.", "The remaining notes are on the crystal's structure and ground state.", "In our tests on five chlorides and bromides, the gap in r²SCAN with a U was up to 1.5 eV too narrow.", "r²SCAN+U+rVV10 can choose the wrong magnetic order, or give one to a crystal that really has none."], "values": {"refractive_index_at_long_wavelengths": 1.7, "electronic_permittivity": 2.87, "refractive_index_at_589_nm": 1.72, "birefringence_at_long_wavelengths": 0.002, "birefringence_at_589_nm": 0.003, "abbe_number": 42, "onset_of_direct_absorption_at_1_per_μm_eV": 4.33, "onset_above_band_gap_eV": 0.32, "onset_of_direct_absorption_at_10_per_μm_eV": 5.59, "direct_absorption_at_589_nm_per_μm": 0, "efficiency_of_an_ideal_solar_cell_0.5_μm_thick_by_direct_absorption_percent": 0.0}, "structure": {"cell": {"a": 4.918, "c": 25.226}, "sites": [["K", "2a", 0, 0, 0], ["K", "4e", 0, 0, 0.1815], ["V", "4e", 0, 0, 0.4006], ["Cl", "2b", 0, 0, 0.5], ["Cl", "4e", 0, 0, 0.3028], ["Cl", "8g", 0, 0.5, 0.0961]], "relaxed_in": "r²SCAN+U+rVV10 (U = 1 eV on V)", "starting_structure": "a calculated one from the Alexandria database"}, "ground_state": {"method": "r²SCAN+U+rVV10", "program": "dft", "energy_above_hull_meV_per_atom": 29, "magnetic_order": "antiferromagnetic"}, "notes_on_the_results": {"notes": ["Every transition is moved up by 1.13 eV, which makes the least direct gap 4.03 eV, as in HSE06. That is also its band gap, to within 0.02 eV.", "The transition across r²SCAN+U+rVV10's least direct gap is forbidden or nearly so: its Kane energy 2|p|²/m is under 0.01 eV. The first transition at that point whose mean Kane energy is 1 eV or more lies 2.34 eV higher.", "Some polarisation reaches 1 per μm at 4.31 eV, and each has done so by 4.61 eV. But they don't all reach it at once until 5.46 eV. By axis, it is first reached at 4.31 eV across c and 4.61 eV along c.", "Up to 11 eV, the mean ε₂, smoothed by 0.1 eV, has 6 peaks, of which the lowest in energy and the most prominent are 1.5 at 5.7 eV, 1.4 at 6.9 eV, 3.1 at 8.1 eV and 3.6 at 8.8 eV."]}, "run_times": {"this_property": ["HSE06 single point with band energies (24 atoms, 15 k-points, bands at 6 k-points, spin-polarised): 70 s on 16 vCPUs (Intel Xeon).", "r²SCAN+U+rVV10 single point with independent-particle optics (24 atoms, 72 k-points, 233 bands, k·p interpolation between the k-points, spin-polarised): 1.8 min on 16 vCPUs (Intel Xeon).", "r²SCAN+U+rVV10 single point with independent-particle optics (24 atoms, 72 k-points, 1 k-point for the optics, 69 empty bands, spin-polarised): 1.9 min on 16 vCPUs (Intel Xeon).", "Together these used 78 vCPU-minutes."]}}